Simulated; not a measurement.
{"formula": "ZnScInS3", "space_group": "Cmcm", "property": "dielectric response", "method": {"name": "r²SCAN perturbation theory, at 0 K", "program": "dft", "known_error": "In our tests against measurements, in r²SCAN, electronic permittivities over 5, in transition metals' compounds, were typically 16% too high (12 crystals)."}, "notes": ["The indices and the reflectance, at normal incidence, hold well below the gap and above the vibrations, and the polarisability is by Clausius and Mossotti's relation. A single permittivity is a mean over directions, and the single index and the reflectance follow from the mean electronic permittivity. The principal indices are listed lowest first, and the birefringence is their spread.", "Tensors have x along a and y in the plane of a and b, and a Born tensor is that of the atom at its site's listed position, with a row for each direction of the field. An element's sites are numbered in the structure's order.", "The listed frequencies are harmonic, at Γ and transverse, with each degenerate set given once, and a negative one is imaginary. Stability away from Γ wasn't calculated.", "The remaining notes are on the crystal's structure and ground state.", "The gap in r²SCAN is typically 20 to 30% too narrow, by our tests."], "caution": "Some of these results are doubtful; see the notes after them.", "structure": {"cell": {"a": 3.784, "b": 14.075, "c": 10.049}, "sites": [["Zn", "4c", 0, 0.4581, 0.25], ["Sc", "4a", 0, 0, 0], ["In", "4c", 0, 0.7406, 0.25], ["S", "4c", 0, 0.0595, 0.25], ["S", "8f", 0, 0.3784, 0.0521]], "relaxed_in": "r²SCAN", "starting_structure": "a calculated one from the Open Quantum Materials Database"}, "values": {"static_permittivity": null, "electronic_permittivity": 7.62, "ionic_permittivity": null, "refractive_index": 2.76, "principal_refractive_indices": [2.748, 2.749, 2.784], "birefringence": 0.036, "reflectance_below_the_gap": 0.219, "electronic_polarisability_Å3_per_formula_unit": 22.0, "static_permittivity_tensor": null, "electronic_permittivity_tensor": [[7.75, 0, 0], [0, 7.55, 0], [0, 0, 7.56]], "born_charges_e": [{"site": "Zn", "mean": 1.73, "tensor": [[1.89, 0, 0], [0, 1.47, 0], [0, 0, 1.82]]}, {"site": "Sc", "mean": 3.87, "tensor": [[4.66, 0, 0], [0, 2.56, 0.31], [0, -0.55, 4.39]]}, {"site": "In", "mean": 2.48, "tensor": [[2.2, 0, 0], [0, 3.13, 0], [0, 0, 2.11]]}, {"site": "S1", "mean": -2.67, "tensor": [[-2.53, 0, 0], [0, -2.16, 0], [0, 0, -3.31]]}, {"site": "S2", "mean": -2.71, "tensor": [[-3.11, 0, 0], [0, -2.5, 0.22], [0, 0.64, -2.51]]}], "infrared_active_frequencies_cm-1": [-30, 20, 60, 81, 112, 122, 169, 195, 200, 217, 260, 260, 276, 304, 332, 344], "permittivity_that_each_adds": null, "other_optical_frequencies_cm-1": [17, 35, 36, 93, 96, 98, 119, 188, 191, 202, 217, 252, 254, 257, 294, 313, 328], "highest_polar_longitudinal_frequency_cm-1": 362}, "ground_state": {"method": "r²SCAN", "program": "dft", "energy_above_hull_meV_per_atom": 94, "magnetic_order": "none"}, "notes_on_the_results": {"notes": ["The static permittivity is too unsure to count as a result. A vibration at Γ is imaginary, at 30i cm⁻¹, so in r²SCAN the crystal would distort, unless zero-point motion or heat holds it. The ions' response holds only at a minimum. Moving the atoms along the vibration at 30i cm⁻¹ would lower the space group to Cmc2_1. From the electrons and the real vibrations alone, the static permittivity would be 94.9 along a, 34.4 along b and 19.8 along c, with a mean of 49.7. That leaves out a polar vibration that came out imaginary or at zero, so a real crystal's value may be far higher for a field along that vibration's dipole.", "The lowest optical vibration's kinetic energy is 64% In, 19% S and 10% Zn, and the highest one's 60% S, 24% Zn and 16% Sc.", "By site, the lowest vibration's kinetic energy is 64% In, 14% S2 and 10% Zn.", "The structure's symmetry forbids piezoelectricity."]}, "run_times": {"this_property": ["r²SCAN DFPT Γ-point phonons, permittivity and Born charges with their ground state (12 atoms, 81 k-points, further k-points of its own for the field's response): 52 s on 16 vCPUs (Intel Xeon).", "r²SCAN DFPT Γ-point phonons with their ground state (12 atoms, 270 k-points): 85 s on 16 vCPUs (Intel Xeon).", "Together these used 37 vCPU-minutes."]}}